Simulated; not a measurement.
{"formula": "LaCoSn", "space_group": "C2/m", "property": "magnetic ground state among collinear orders", "method": {"name": "r²SCAN", "program": "dft", "known_error": "On metals of V to Ni other than oxides and halides in our tests, it told rightly whether a magnet has a net moment or is an antiferromagnet in 82 of 96, made strong magnets' net moments 14% too large on average, and gave moments to 13 of 22 that have no magnetic order. Its competing phases and elements may have used any of our builds. Put on one zero, their energies agreed within 0.13 meV per atom in nine of ten, but about one magnetic run in fifty ended in another state."}, "notes": ["The moments are spins alone, and a site's is that within a sphere whose radius is about 0.4 of its atom's shortest bond.", "The values with spin–orbit coupling rest on a further run, with no atom moved and the spins started along c. All the others leave it out.", "r²SCAN puts the magnetic metals Cr, Fe and Co too low in energy beside many of their compounds, so one that has been made can seem unstable, most of all where that element is among its competing phases.", "Plain r²SCAN's moments in the antiferromagnetic metals that we tested were about right where the measured ones are large, but 1 to 2 μB too high where those are about 2 μB or less. Plain r²SCAN also gives moments, small or large, to many metals that have no magnetic order."], "caution": "Some of these results are doubtful; see the notes after them.", "values": {"magnetic_order": "antiferromagnetic", "kind_of_order_is_decided_in_this_method": true, "net_moment_μB_per_formula_unit": 0.0, "site_moments_μB": {"La": [0.03, -0.03], "Co": [0.77, -0.77]}, "with_spin_orbit": {"sizes_of_spin_moments_μB": {"Co": 0.77}}, "without_it_on_the_same_k_points": {"sizes_of_spin_moments_μB": {"Co": 0.77}}, "list_of_orders": [{"order": "the ground state's order (spins opposed in none of the Co–Co pairs at 2.59 Å, none at 5.03 Å and all at 5.11 Å)", "energy_meV_per_magnetic_atom": -13.6}, {"order": "spins opposed in none of the Co–Co pairs at 2.59 Å, all at 5.03 Å and none at 5.11 Å", "energy_meV_per_magnetic_atom": -8.7}, {"order": "spins opposed in none of the Co–Co pairs at 2.59 Å, all at 5.03 Å and all at 5.11 Å", "energy_meV_per_magnetic_atom": -7.9}, {"order": "parallel spins", "energy_meV_per_magnetic_atom": 0}, {"order": "spins opposed in all of the Co–Co pairs at 2.59 Å, all at 5.03 Å and none at 5.11 Å (0.3 μB on Co)", "energy_meV_per_magnetic_atom": 13.2}]}, "structure": {"cell": {"a": 11.822, "b": 4.451, "c": 5.34, "beta": 93.51}, "sites": [["La", "4i", 0.1183, 0, 0.3053], ["Co", "4i", 0.207, 0, 0.9143], ["Sn", "4i", 0.3982, 0, 0.1922]], "relaxed_in": "r²SCAN", "starting_structure": "a calculated one from the Alexandria database"}, "ground_state": {"method": "r²SCAN", "program": "dft", "energy_above_hull_meV_per_atom": 170}, "notes_on_the_results": {"notes": ["By their coarse meshes of k-points, the list's energies can be several meV off.", "Another structure of this formula, one built by analogy in space group P4/nmm, lies 73 meV per atom below the crystal.", "Spins are parallel out to 5.03 Å, and opposed in all of the Co–Co pairs at 5.11 Å and in all at 5.34 Å. The spins form (001) layers 0.9 to 4.4 Å apart, two up and two down.", "This is the lowest state found from 27 collinear starts. The list's distances and energies, per Co, are from rougher runs with fewer k-points, on one structure close to the final one. With the two compared states relaxed and with the full k-points, this state lies 12.4 meV per Co below parallel spins. The list leaves out further states, from +15.4 up.", "Parallel spins gain 7.6 meV per Co over the state without moments, to which they first led, when they are relaxed from the opposed order's symmetrised structure and larger moments. That shifts atoms by up to 0.22 Å, and the gain includes any tilts or other moves that come with it. The comparison of the orders is with that state."]}}